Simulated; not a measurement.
{"formula": "Nb2RuPt6", "space_group": "C2/m", "property": "electric field gradients and quadrupole couplings", "method": {"name": "r²SCAN", "program": "dft", "known_error": "These runs use's own PAW data, which differ from the ground state's."}, "notes": ["The gradients are for atoms at rest. Vzz is the tensor's principal value of largest size. A coupling is the size of eQVzz/h, for the isotope's tabulated quadrupole moment Q (Stone, IAEA, INDC(NDS)-0833, 2021). A site's number counts its element's sites in the structure's order.", "Spin–orbit coupling is left out, which can move the gradients at and beside Pt. In our tests it moved some heavy elements' by next to nothing, and Bi's in Bi₂Se₃ by over half."], "caution": "Some of these results are doubtful; see the notes after them.", "structure": {"cell": {"a": 12.036, "b": 3.893, "c": 6.278, "beta": 108.85}, "sites": [["Nb", "4i", 0.4422, 0, 0.6826], ["Ru", "2a", 0, 0, 0], ["Pt", "4i", 0.103, 0, 0.6669], ["Pt", "4i", 0.2182, 0, 0.3374], ["Pt", "4i", 0.3358, 0, 0.9934]], "relaxed_in": "r²SCAN", "starting_structure": "a calculated one from the Alexandria database"}, "values": {"sites": {"Nb": {"Vzz_1e21_V_per_m2": 1.76, "asymmetry": 0.91, "isotope": "93Nb", "quadrupole_coupling_size_MHz": 13.6, "highest_NQR_line_MHz": 2.11}, "Ru": {"Vzz_1e21_V_per_m2": -5.11, "asymmetry": 0.35, "isotope": "101Ru", "quadrupole_coupling_size_MHz": 56.9, "highest_NQR_line_MHz": 16.7}, "Pt1": {"Vzz_1e21_V_per_m2": -9.0, "asymmetry": 0.17, "Vzz_axis": "towards a neighbouring Pt"}, "Pt2": {"Vzz_1e21_V_per_m2": -5.4, "asymmetry": 0.14, "Vzz_axis": "at 79° to its shortest bond (to Nb)"}, "Pt3": {"Vzz_1e21_V_per_m2": 4.87, "asymmetry": 0.19, "Vzz_axis": "at 13° to its shortest bond (to Nb)"}}}, "ground_state": {"method": "r²SCAN", "program": "dft", "energy_above_hull_meV_per_atom": 71, "magnetic_order": "none"}, "notes_on_the_results": {"notes": ["By Löwdin's projections in the DFT code, Pt1's d orbitals hold 8.90 electrons, and dxy + dx²−y² − (dxz + dyz)/2 − dz² is −0.04, with z along the axis of Vzz; Pt2's d orbitals hold 8.91 electrons, and dxy + dx²−y² − (dxz + dyz)/2 − dz² is +0.01, with z along the axis of Vzz; Pt3's d orbitals hold 8.88 electrons, and dxy + dx²−y² − (dxz + dyz)/2 − dz² is +0.06, with z along the axis of Vzz. These counts move charge from anions to cations, so they compare only between sites with like neighbours, and to about 0.03 electron. A positive imbalance makes Vzz more positive, but uneven p orbitals, which aren't counted, often outweigh it.", "The gradient at Pt1, Pt2 and Pt3 is what is left of large parts that cancel.", "At Nb and Ru, a coarser mesh of k-points may change the gradient by up to a quarter, or by 0.04 × 10²¹ V/m² where it is small.", "We haven't compared a gradient at Pt1, Pt2 and Pt3 with measurement, so the known error doesn't cover it.", "Where the asymmetry is near 1, Vzz's sign and axis say little."]}, "run_times": {"this_property": ["r²SCAN single point with electric field gradients (9 atoms, 3,087 k-points): 63 s on 16 vCPUs (Intel Xeon).", "r²SCAN single point with electric field gradients on a coarser k-mesh as a check (9 atoms, 1,470 k-points): 93 s on 4 vCPUs (Intel Xeon).", "r²SCAN single point (9 atoms, 640 k-points): 11 s on 16 vCPUs (AMD EPYC).", "Together these used 26 vCPU-minutes."]}}